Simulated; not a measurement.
{"material": "amorphous Zr₀.₈Sr₀.₂O₁.₈ on GaN", "family": "amorphous insulators on GaN and silicon carbide", "design": {"channel": "GaN", "host": "Zr", "guest": "Sr", "share": 0.2, "nitrogen": 0}, "what": "one periodic stack of amorphous Zr₀.₈Sr₀.₂O₁.₈ and GaN(0001), with two interfaces", "formula": "Ga120Sr7Zr28H18N120O72", "method": "Quenched from the melt with the learned potential PET-MAD, and partly relaxed in r²SCAN with the channel's inner planes held. The barriers use this stack's line-up, HSE06 edges for the channel, and dielectric-dependent PBE0 edges for the vibrating glass. The channel is two mirrored halves, whose backs are capped with hydrogen and face each other across a gap.", "check_against_measurements": {"summary": "Barriers for holes were compared with 18 photoemission values from three groups, mostly of simple oxides on GaN. A change of insulator within one group's values was 0.63 eV off, against 1.03 eV for predicting no change, but among the metal oxides alone it was hardly better than predicting no change. Barriers for electrons failed the same check (1.6 eV off, no better than no change), and oxynitrides, the interface's own dipole and the other properties are unchecked.", "properties": {"barrier for holes": {"bar": "missed, with an error in a change of 0.63 eV, where 0.5 was allowed and predicting no change gives 1.03", "least_change_taken_as_resolved": "0.65 eV"}}, "failed": {"barrier for electrons": "an error in a change of 1.63 eV, against a bar of 0.50 and 1.60 for predicting no change"}}, "known_limit": "Against 12 measured cases on GaN and SiC, ten of this method's conduction edges were within about 0.8 eV, as often high as low. MgO's was about 3 eV too low, and that of an oxide of Al and Ti 1.5 eV too high. So a change in the barrier for electrons between insulators was no better than predicting none.", "caveats": ["By our own rule, a cell is partly crystallised if its cations' strongest Bragg peak is over half a perfect crystal's. Glassy ones have 0.15 to 0.4 of it, and some lie between.", "The hybrid's gaps of these glasses can miss those of real films by about 2 eV either way. Silica's is 9.9 eV against a measured 8.9 (Afanas'ev and Stesmans, 2000), and MgO's barriers on GaN are 2.3 eV for holes and 0.1 for electrons, against a measured 1.2 and 2.8 (Supardan and colleagues, 2019)."], "against_photoemission": "This very pair wasn't compared. In the check's ZrO₂ on GaN, the insulator's conduction edge over the channel's valence edge is 0.32 eV below one group's measured value, and the barrier for holes is 0.75 eV above one group's measured value. This design may miss by another amount.", "quench_ps": 13.8, "partly_crystallised": false, "strongest_bragg_peak_of_the_cations": 0.219, "barriers_ev": {"electrons": 1.516, "holes": 1.155}, "r2scan_gap_at_one_k_point_ev": 2.375, "largest_force_left_ev_angstrom": 0.309, "structure_from_learned_potential": {"lattice_angstrom": [[9.567, 5.524, 0.0], [-9.567, 5.524, 0.0], [0.0, 0.0, 45.633]], "sites_fractional": [["Ga", 0.9992, 0.4961, 0.6154], ["Ga", 0.1662, 0.8362, 0.6134], ["Ga", 0.0015, 0.001, 0.6141], ["Ga", 0.1636, 0.3309, 0.6141], ["Ga", 0.3355, 0.6663, 0.6073], ["Ga", 0.3338, 0.1631, 0.6146], ["Ga", 0.5083, 0.5058, 0.613], ["Ga", 0.6731, 0.8337, 0.6152], ["Ga", 0.4989, 0.9973, 0.6156], ["Ga", 0.6666, 0.3328, 0.6166], ["Ga", 0.8384, 0.6682, 0.6173], ["Ga", 0.8339, 0.1649, 0.6168], ["N", 0.1663, 0.6653, 0.6012], ["N", 0.335, 0.9983, 0.5999], ["N", 0.1698, 0.1683, 0.6005], ["N", 0.3339, 0.4981, 0.6004], ["N", 0.5041, 0.8328, 0.6008], ["N", 0.5002, 0.3328, 0.6012], ["N", 0.6756, 0.6703, 0.5999], ["N", 0.8348, 0.0022, 0.6007], ["N", 0.6663, 0.1645, 0.6022], ["N", 0.8353, 0.5002, 0.602], ["N", 0.9994, 0.8328, 0.6003], ["N", 0.9979, 0.332, 0.6007], ["Ga", 0.1646, 0.6662, 0.5572], ["Ga", 0.3339, 0.0002, 0.5576], ["Ga", 0.1672, 0.1665, 0.5579], ["Ga", 0.3333, 0.4978, 0.557], ["Ga", 0.5028, 0.8355, 0.5573], ["Ga", 0.5003, 0.3326, 0.5583], ["Ga", 0.6691, 0.6679, 0.5578], ["Ga", 0.8338, 0.001, 0.5582], ["Ga", 0.6673, 0.1669, 0.5589], ["Ga", 0.8329, 0.5003, 0.5588], ["Ga", 0.9986, 0.8328, 0.5579], ["Ga", 0.9989, 0.3327, 0.5581], ["N", 0.0, 0.5, 0.5439], ["N", 0.1667, 0.8333, 0.5439], ["N", 0.0, 0.0, 0.5439], ["N", 0.1667, 0.3333, 0.5439], ["N", 0.3333, 0.6667, 0.5439], ["N", 0.3333, 0.1667, 0.5439], ["N", 0.5, 0.5, 0.5439], ["N", 0.6667, 0.8333, 0.5439], ["N", 0.5, 0.0, 0.5439], ["N", 0.6667, 0.3333, 0.5439], ["N", 0.8333, 0.6667, 0.5439], ["N", 0.8333, 0.1667, 0.5439], ["Ga", 0.0, 0.5, 0.501], ["Ga", 0.1667, 0.8333, 0.501], ["Ga", 0.0, 0.0, 0.501], ["Ga", 0.1667, 0.3333, 0.501], ["Ga", 0.3333, 0.6667, 0.501], ["Ga", 0.3333, 0.1667, 0.501], ["Ga", 0.5, 0.5, 0.501], ["Ga", 0.6667, 0.8333, 0.501], ["Ga", 0.5, 0.0, 0.501], ["Ga", 0.6667, 0.3333, 0.501], ["Ga", 0.8333, 0.6667, 0.501], ["Ga", 0.8333, 0.1667, 0.501], ["N", 0.1667, 0.6667, 0.487], ["N", 0.3333, 1.0, 0.487], ["N", 0.1667, 0.1667, 0.487], ["N", 0.3333, 0.5, 0.487], ["N", 0.5, 0.8333, 0.487], ["N", 0.5, 0.3333, 0.487], ["N", 0.6667, 0.6667, 0.487], ["N", 0.8333, 1.0, 0.487], ["N", 0.6667, 0.1667, 0.487], ["N", 0.8333, 0.5, 0.487], ["N", 0.0, 0.8333, 0.487], ["N", 1.0, 0.3333, 0.487], ["Ga", 0.1667, 0.6667, 0.4441], ["Ga", 0.3333, 1.0, 0.4441], ["Ga", 0.1667, 0.1667, 0.4441], ["Ga", 0.3333, 0.5, 0.4441], ["Ga", 0.5, 0.8333, 0.4441], ["Ga", 0.5, 0.3333, 0.4441], ["Ga", 0.6667, 0.6667, 0.4441], ["Ga", 0.8333, 1.0, 0.4441], ["Ga", 0.6667, 0.1667, 0.4441], ["Ga", 0.8333, 0.5, 0.4441], ["Ga", 0.0, 0.8333, 0.4441], ["Ga", 1.0, 0.3333, 0.4441], ["N", 0.0, 0.5, 0.4301], ["N", 0.1667, 0.8333, 0.4301], ["N", 0.0, 0.0, 0.4301], ["N", 0.1667, 0.3333, 0.4301], ["N", 0.3333, 0.6667, 0.4301], ["N", 0.3333, 0.1667, 0.4301], ["N", 0.5, 0.5, 0.4301], ["N", 0.6667, 0.8333, 0.4301], ["N", 0.5, 0.0, 0.4301], ["N", 0.6667, 0.3333, 0.4301], ["N", 0.8333, 0.6667, 0.4301], ["N", 0.8333, 0.1667, 0.4301], ["Ga", 0.0, 0.5, 0.3872], ["Ga", 0.1667, 0.8333, 0.3872], ["Ga", 0.0, 0.0, 0.3872], ["Ga", 0.1667, 0.3333, 0.3872], ["Ga", 0.3333, 0.6667, 0.3872], ["Ga", 0.3333, 0.1667, 0.3872], ["Ga", 0.5, 0.5, 0.3872], ["Ga", 0.6667, 0.8333, 0.3872], ["Ga", 0.5, 0.0, 0.3872], ["Ga", 0.6667, 0.3333, 0.3872], ["Ga", 0.8333, 0.6667, 0.3872], ["Ga", 0.8333, 0.1667, 0.3872], ["N", 0.1667, 0.6667, 0.3732], ["N", 0.3333, 1.0, 0.3732], ["N", 0.1667, 0.1667, 0.3732], ["N", 0.3333, 0.5, 0.3732], ["N", 0.5, 0.8333, 0.3732], ["N", 0.5, 0.3333, 0.3732], ["N", 0.6667, 0.6667, 0.3732], ["N", 0.8333, 1.0, 0.3732], ["N", 0.6667, 0.1667, 0.3732], ["N", 0.8333, 0.5, 0.3732], ["N", 0.0, 0.8333, 0.3732], ["N", 1.0, 0.3333, 0.3732], ["H", 0.3333, 1.0, 0.3508], ["H", 0.1667, 0.1667, 0.3508], ["H", 0.3333, 0.5, 0.3508], ["H", 0.5, 0.8333, 0.3508], ["H", 0.6667, 0.6667, 0.3508], ["H", 0.6667, 0.1667, 0.3508], ["H", 0.8333, 0.5, 0.3508], ["H", 0.0, 0.8333, 0.3508], ["H", 1.0, 0.3333, 0.3508], ["Ga", 0.9994, 0.4937, 0.9978], ["Ga", 0.164, 0.8405, 0.9994], ["Ga", 0.9961, 0.9977, 0.0004], ["Ga", 0.1667, 0.3296, 0.0001], ["Ga", 0.3344, 0.6651, 0.0059], ["Ga", 0.3364, 0.1717, 0.9982], ["Ga", 0.5055, 0.5001, 0.9987], ["Ga", 0.6696, 0.8363, 0.0022], ["Ga", 0.5011, 0.0047, 0.9996], ["Ga", 0.6705, 0.3339, 0.9997], ["Ga", 0.836, 0.6637, 0.0005], ["Ga", 0.8362, 0.1693, 0.0031], ["N", 0.1662, 0.6675, 0.0115], ["N", 0.3345, 0.0037, 0.0133], ["N", 0.1672, 0.1641, 0.0136], ["N", 0.336, 0.4987, 0.0136], ["N", 0.4983, 0.835, 0.0144], ["N", 0.5041, 0.3359, 0.014], ["N", 0.6689, 0.6672, 0.0137], ["N", 0.8329, 0.0012, 0.0159], ["N", 0.6669, 0.1671, 0.0149], ["N", 0.8378, 0.498, 0.0142], ["N", 0.9977, 0.8318, 0.0153], ["N", 0.0054, 0.3356, 0.0149], ["Ga", 0.1646, 0.6667, 0.0566], ["Ga", 0.3336, 0.0011, 0.0563], ["Ga", 0.167, 0.1657, 0.0565], ["Ga", 0.3339, 0.4982, 0.0573], ["Ga", 0.5009, 0.8353, 0.0577], ["Ga", 0.5007, 0.3334, 0.0565], ["Ga", 0.6672, 0.6661, 0.0567], ["Ga", 0.834, 0.0003, 0.0578], ["Ga", 0.6665, 0.1671, 0.0572], ["Ga", 0.8337, 0.4993, 0.0567], ["Ga", 0.9994, 0.8331, 0.0572], ["Ga", 0.0011, 0.3343, 0.0572], ["N", 0.0, 0.5, 0.0709], ["N", 0.1667, 0.8333, 0.0709], ["N", 0.0, 0.0, 0.0709], ["N", 0.1667, 0.3333, 0.0709], ["N", 0.3333, 0.6667, 0.0709], ["N", 0.3333, 0.1667, 0.0709], ["N", 0.5, 0.5, 0.0709], ["N", 0.6667, 0.8333, 0.0709], ["N", 0.5, 0.0, 0.0709], ["N", 0.6667, 0.3333, 0.0709], ["N", 0.8333, 0.6667, 0.0709], ["N", 0.8333, 0.1667, 0.0709], ["Ga", 0.0, 0.5, 0.1138], ["Ga", 0.1667, 0.8333, 0.1138], ["Ga", 0.0, 0.0, 0.1138], ["Ga", 0.1667, 0.3333, 0.1138], ["Ga", 0.3333, 0.6667, 0.1138], ["Ga", 0.3333, 0.1667, 0.1138], ["Ga", 0.5, 0.5, 0.1138], ["Ga", 0.6667, 0.8333, 0.1138], ["Ga", 0.5, 0.0, 0.1138], ["Ga", 0.6667, 0.3333, 0.1138], ["Ga", 0.8333, 0.6667, 0.1138], ["Ga", 0.8333, 0.1667, 0.1138], ["N", 0.1667, 0.6667, 0.1279], ["N", 0.3333, 1.0, 0.1279], ["N", 0.1667, 0.1667, 0.1279], ["N", 0.3333, 0.5, 0.1279], ["N", 0.5, 0.8333, 0.1279], ["N", 0.5, 0.3333, 0.1279], ["N", 0.6667, 0.6667, 0.1279], ["N", 0.8333, 1.0, 0.1279], ["N", 0.6667, 0.1667, 0.1279], ["N", 0.8333, 0.5, 0.1279], ["N", 0.0, 0.8333, 0.1279], ["N", 1.0, 0.3333, 0.1279], ["Ga", 0.1667, 0.6667, 0.1707], ["Ga", 0.3333, 1.0, 0.1707], ["Ga", 0.1667, 0.1667, 0.1707], ["Ga", 0.3333, 0.5, 0.1707], ["Ga", 0.5, 0.8333, 0.1707], ["Ga", 0.5, 0.3333, 0.1707], ["Ga", 0.6667, 0.6667, 0.1707], ["Ga", 0.8333, 1.0, 0.1707], ["Ga", 0.6667, 0.1667, 0.1707], ["Ga", 0.8333, 0.5, 0.1707], ["Ga", 0.0, 0.8333, 0.1707], ["Ga", 1.0, 0.3333, 0.1707], ["N", 0.0, 0.5, 0.1848], ["N", 0.1667, 0.8333, 0.1848], ["N", 0.0, 0.0, 0.1848], ["N", 0.1667, 0.3333, 0.1848], ["N", 0.3333, 0.6667, 0.1848], ["N", 0.3333, 0.1667, 0.1848], ["N", 0.5, 0.5, 0.1848], ["N", 0.6667, 0.8333, 0.1848], ["N", 0.5, 0.0, 0.1848], ["N", 0.6667, 0.3333, 0.1848], ["N", 0.8333, 0.6667, 0.1848], ["N", 0.8333, 0.1667, 0.1848], ["Ga", 0.0, 0.5, 0.2277], ["Ga", 0.1667, 0.8333, 0.2277], ["Ga", 0.0, 0.0, 0.2277], ["Ga", 0.1667, 0.3333, 0.2277], ["Ga", 0.3333, 0.6667, 0.2277], ["Ga", 0.3333, 0.1667, 0.2277], ["Ga", 0.5, 0.5, 0.2277], ["Ga", 0.6667, 0.8333, 0.2277], ["Ga", 0.5, 0.0, 0.2277], ["Ga", 0.6667, 0.3333, 0.2277], ["Ga", 0.8333, 0.6667, 0.2277], ["Ga", 0.8333, 0.1667, 0.2277], ["N", 0.1667, 0.6667, 0.2417], ["N", 0.3333, 1.0, 0.2417], ["N", 0.1667, 0.1667, 0.2417], ["N", 0.3333, 0.5, 0.2417], ["N", 0.5, 0.8333, 0.2417], ["N", 0.5, 0.3333, 0.2417], ["N", 0.6667, 0.6667, 0.2417], ["N", 0.8333, 1.0, 0.2417], ["N", 0.6667, 0.1667, 0.2417], ["N", 0.8333, 0.5, 0.2417], ["N", 0.0, 0.8333, 0.2417], ["N", 1.0, 0.3333, 0.2417], ["H", 0.3333, 1.0, 0.264], ["H", 0.1667, 0.1667, 0.264], ["H", 0.3333, 0.5, 0.264], ["H", 0.5, 0.8333, 0.264], ["H", 0.6667, 0.6667, 0.264], ["H", 0.6667, 0.1667, 0.264], ["H", 0.8333, 0.5, 0.264], ["H", 0.0, 0.8333, 0.264], ["H", 1.0, 0.3333, 0.264], ["O", 0.1787, 0.2341, 0.7818], ["O", 0.9574, 0.9637, 0.9618], ["O", 0.1486, 0.8596, 0.9603], ["O", 0.2312, 0.7319, 0.8813], ["Zr", 0.3261, 0.9843, 0.679], ["Sr", 0.3, 0.5674, 0.8653], ["O", 0.3848, 0.2469, 0.8371], ["Sr", 0.9548, 0.2017, 0.8111], ["Zr", 0.3567, 0.112, 0.8711], ["O", 0.8331, 0.8357, 0.7086], ["O", 0.6329, 0.8729, 0.9056], ["Zr", 0.0423, 0.663, 0.6819], ["O", 0.6853, 0.8956, 0.7984], ["O", 0.683, 0.3366, 0.9593], ["O", 0.4775, 0.332, 0.7849], ["O", 0.847, 0.1745, 0.6574], ["O", 0.4282, 0.0553, 0.7996], ["O", 0.1543, 0.8676, 0.7753], ["Zr", 0.6606, 0.7072, 0.8086], ["O", 0.3314, 0.14, 0.6548], ["Zr", 0.3243, 0.361, 0.8128], ["O", 0.8817, 0.1015, 0.9128], ["O", 0.7155, 0.7567, 0.8551], ["Zr", 0.6783, 0.6781, 0.6796], ["O", 0.4642, 0.5653, 0.8221], ["O", 0.1539, 0.3415, 0.6541], ["O", 0.4719, 0.9645, 0.6552], ["O", 0.4886, 0.5374, 0.8965], ["O", 0.5987, 0.4847, 0.7041], ["Zr", 0.6925, 0.0279, 0.9376], ["O", 0.6499, 0.3571, 0.744], ["Sr", 0.2921, 0.7956, 0.9309], ["O", 0.3657, 0.6209, 0.9342], ["O", 0.8715, 0.61, 0.8676], ["Sr", 0.9128, 0.7216, 0.7545], ["O", 0.7972, 0.3347, 0.8349], ["O", 0.0401, 0.1871, 0.7095], ["O", 0.4747, 0.8663, 0.7461], ["O", 0.3688, 0.217, 0.9589], ["O", 0.6489, 0.1471, 0.9105], ["Zr", 0.2382, 0.8573, 0.8108], ["Zr", 0.5436, 0.9467, 0.7853], ["Zr", 0.8205, 0.3344, 0.7566], ["O", 0.1659, 0.9736, 0.7082], ["O", 0.6513, 0.6356, 0.7665], ["Zr", 0.3531, 0.6738, 0.7244], ["O", 0.991, 0.4614, 0.9573], ["O", 0.6517, 0.467, 0.8349], ["O", 0.847, 0.1732, 0.9631], ["O", 0.8489, 0.7151, 0.8078], ["O", 0.6652, 0.3344, 0.6562], ["O", 0.1759, 0.3619, 0.9043], ["Zr", 0.6676, 0.5587, 0.8761], ["O", 0.3315, 0.301, 0.7296], ["O", 0.8142, 0.081, 0.8573], ["Zr", 0.5674, 0.688, 0.9314], ["O", 0.6904, 0.1764, 0.7844], ["O", 0.5082, 0.6955, 0.702], ["Zr", 0.9753, 0.8303, 0.9366], ["O", 0.0112, 0.0117, 0.6535], ["Zr", 0.0054, 0.3243, 0.6817], ["Zr", 0.3349, 0.3815, 0.9289], ["O", 0.6695, 0.4118, 0.9057], ["Sr", 0.6504, 0.9853, 0.6888], ["Zr", 0.0764, 0.7609, 0.8736], ["Sr", 0.3202, 0.0955, 0.7531], ["Zr", 0.6581, 0.3248, 0.6986], ["O", 0.6879, 0.8361, 0.655], ["O", 0.847, 0.6443, 0.9604], ["Zr", 0.0079, 0.2989, 0.9304], ["O", 0.3866, 0.2613, 0.9027], ["O", 0.5504, 0.1566, 0.8563], ["Zr", 0.8695, 0.5554, 0.823], ["O", 0.516, 0.0228, 0.9591], ["O", 0.9197, 0.5792, 0.7143], ["O", 0.7606, 0.7252, 0.9116], ["O", 0.3485, 0.5245, 0.755], ["O", 0.5079, 0.5111, 0.9583], ["O", 0.012, 0.4977, 0.6572], ["O", 0.3836, 0.8013, 0.8081], ["Zr", 0.5705, 0.2565, 0.8157], ["O", 0.8143, 0.2815, 0.711], ["Zr", 0.8172, 0.9189, 0.8836], ["Zr", 0.7614, 0.2187, 0.8725], ["O", 0.9072, 0.3703, 0.9021], ["Zr", 0.8497, 0.4908, 0.931], ["Zr", 0.1706, 0.3357, 0.7446], ["O", 0.9898, 0.3139, 0.7633], ["Zr", 0.0092, 0.9981, 0.6945], ["O", 0.17, 0.3252, 0.9598], ["O", 0.0047, 0.9115, 0.8933], ["O", 0.0787, 0.6792, 0.8311], ["O", 0.5273, 0.5396, 0.6519], ["O", 0.4895, 0.1297, 0.7052], ["O", 0.1686, 0.472, 0.7109], ["Sr", 0.3523, 0.3482, 0.6782], ["O", 0.2456, 0.7597, 0.7007], ["O", 0.8496, 0.6711, 0.6586], ["O", 0.8831, 0.5032, 0.7809], ["O", 0.1568, 0.8349, 0.6535], ["Zr", 0.5255, 0.4544, 0.7476], ["O", 0.6461, 0.8466, 0.9625], ["O", 0.3711, 0.0251, 0.9081], ["Zr", 0.5099, 0.2059, 0.9311], ["O", 0.2065, 0.9471, 0.8491], ["O", 0.0146, 0.6792, 0.9164], ["O", 0.1738, 0.3601, 0.8348]]}, "structure_after_r2scan": {"lattice_angstrom": [[9.567, 5.524, 0.0], [-9.567, 5.524, 0.0], [0.0, 0.0, 45.633]], "sites_fractional": [["Ga", 0.9974, 0.4981, 0.6153], ["Ga", 0.1644, 0.8373, 0.6139], ["Ga", 0.9995, 0.0014, 0.6143], ["Ga", 0.1605, 0.3313, 0.6143], ["Ga", 0.3339, 0.667, 0.6081], ["Ga", 0.3318, 0.1657, 0.6141], ["Ga", 0.5064, 0.5063, 0.6132], ["Ga", 0.6708, 0.8358, 0.6158], ["Ga", 0.4951, 0.9972, 0.6159], ["Ga", 0.6656, 0.3337, 0.6161], ["Ga", 0.8352, 0.6694, 0.6175], ["Ga", 0.831, 0.1655, 0.6166], ["N", 0.1653, 0.6669, 0.6013], ["N", 0.3325, 0.9997, 0.6], ["N", 0.1669, 0.1691, 0.6004], ["N", 0.3318, 0.4985, 0.6006], ["N", 0.5019, 0.8338, 0.6009], ["N", 0.4995, 0.3343, 0.6009], ["N", 0.6732, 0.6724, 0.6002], ["N", 0.8331, 0.0028, 0.6008], ["N", 0.6633, 0.1643, 0.602], ["N", 0.8337, 0.5021, 0.6018], ["N", 0.9977, 0.8338, 0.6004], ["N", 0.9956, 0.3333, 0.6007], ["Ga", 0.1646, 0.6665, 0.5575], ["Ga", 0.3336, 0.0002, 0.5578], ["Ga", 0.1666, 0.1666, 0.5579], ["Ga", 0.3331, 0.498, 0.5573], ["Ga", 0.5026, 0.8355, 0.5576], ["Ga", 0.5003, 0.333, 0.5582], ["Ga", 0.6691, 0.6685, 0.5581], ["Ga", 0.8334, 0.0008, 0.5584], ["Ga", 0.6667, 0.1667, 0.559], ["Ga", 0.8328, 0.5007, 0.5588], ["Ga", 0.9985, 0.8329, 0.5582], ["Ga", 0.9986, 0.3328, 0.5582], ["N", 0.0, 0.5, 0.5439], ["N", 0.1667, 0.8333, 0.5439], ["N", 0.0, 0.0, 0.5439], ["N", 0.1667, 0.3333, 0.5439], ["N", 0.3333, 0.6667, 0.5439], ["N", 0.3333, 0.1667, 0.5439], ["N", 0.5, 0.5, 0.5439], ["N", 0.6667, 0.8333, 0.5439], ["N", 0.5, 0.0, 0.5439], ["N", 0.6667, 0.3333, 0.5439], ["N", 0.8333, 0.6667, 0.5439], ["N", 0.8333, 0.1667, 0.5439], ["Ga", 0.0, 0.5, 0.501], ["Ga", 0.1667, 0.8333, 0.501], ["Ga", 0.0, 0.0, 0.501], ["Ga", 0.1667, 0.3333, 0.501], ["Ga", 0.3333, 0.6667, 0.501], ["Ga", 0.3333, 0.1667, 0.501], ["Ga", 0.5, 0.5, 0.501], ["Ga", 0.6667, 0.8333, 0.501], ["Ga", 0.5, 0.0, 0.501], ["Ga", 0.6667, 0.3333, 0.501], ["Ga", 0.8333, 0.6667, 0.501], ["Ga", 0.8333, 0.1667, 0.501], ["N", 0.1667, 0.6667, 0.487], ["N", 0.3333, 1.0, 0.487], ["N", 0.1667, 0.1667, 0.487], ["N", 0.3333, 0.5, 0.487], ["N", 0.5, 0.8333, 0.487], ["N", 0.5, 0.3333, 0.487], ["N", 0.6667, 0.6667, 0.487], ["N", 0.8333, 1.0, 0.487], ["N", 0.6667, 0.1667, 0.487], ["N", 0.8333, 0.5, 0.487], ["N", 0.0, 0.8333, 0.487], ["N", 1.0, 0.3333, 0.487], ["Ga", 0.1667, 0.6667, 0.4441], ["Ga", 0.3333, 1.0, 0.4441], ["Ga", 0.1667, 0.1667, 0.4441], ["Ga", 0.3333, 0.5, 0.4441], ["Ga", 0.5, 0.8333, 0.4441], ["Ga", 0.5, 0.3333, 0.4441], ["Ga", 0.6667, 0.6667, 0.4441], ["Ga", 0.8333, 1.0, 0.4441], ["Ga", 0.6667, 0.1667, 0.4441], ["Ga", 0.8333, 0.5, 0.4441], ["Ga", 0.0, 0.8333, 0.4441], ["Ga", 1.0, 0.3333, 0.4441], ["N", 0.0, 0.5, 0.4301], ["N", 0.1667, 0.8333, 0.4301], ["N", 0.0, 0.0, 0.4301], ["N", 0.1667, 0.3333, 0.4301], ["N", 0.3333, 0.6667, 0.4301], ["N", 0.3333, 0.1667, 0.4301], ["N", 0.5, 0.5, 0.4301], ["N", 0.6667, 0.8333, 0.4301], ["N", 0.5, 0.0, 0.4301], ["N", 0.6667, 0.3333, 0.4301], ["N", 0.8333, 0.6667, 0.4301], ["N", 0.8333, 0.1667, 0.4301], ["Ga", 0.0, 0.5, 0.3872], ["Ga", 0.1667, 0.8333, 0.3872], ["Ga", 0.0, 0.0, 0.3872], ["Ga", 0.1667, 0.3333, 0.3872], ["Ga", 0.3333, 0.6667, 0.3872], ["Ga", 0.3333, 0.1667, 0.3872], ["Ga", 0.5, 0.5, 0.3872], ["Ga", 0.6667, 0.8333, 0.3872], ["Ga", 0.5, 0.0, 0.3872], ["Ga", 0.6667, 0.3333, 0.3872], ["Ga", 0.8333, 0.6667, 0.3872], ["Ga", 0.8333, 0.1667, 0.3872], ["N", 0.1667, 0.6667, 0.3732], ["N", 0.3333, 1.0, 0.3732], ["N", 0.1667, 0.1667, 0.3732], ["N", 0.3333, 0.5, 0.3732], ["N", 0.5, 0.8333, 0.3732], ["N", 0.5, 0.3333, 0.3732], ["N", 0.6667, 0.6667, 0.3732], ["N", 0.8333, 1.0, 0.3732], ["N", 0.6667, 0.1667, 0.3732], ["N", 0.8333, 0.5, 0.3732], ["N", 0.0, 0.8333, 0.3732], ["N", 1.0, 0.3333, 0.3732], ["H", 0.3333, 1.0, 0.3508], ["H", 0.1667, 0.1667, 0.3508], ["H", 0.3333, 0.5, 0.3508], ["H", 0.5, 0.8333, 0.3508], ["H", 0.6667, 0.6667, 0.3508], ["H", 0.6667, 0.1667, 0.3508], ["H", 0.8333, 0.5, 0.3508], ["H", 0.0, 0.8333, 0.3508], ["H", 1.0, 0.3333, 0.3508], ["Ga", 0.0014, 0.496, 0.998], ["Ga", 0.1614, 0.8374, 0.9991], ["Ga", 0.9969, 0.9985, 0.0002], ["Ga", 0.1665, 0.3302, 0.0007], ["Ga", 0.3405, 0.6662, 0.9964], ["Ga", 0.3346, 0.1704, 0.9986], ["Ga", 0.5001, 0.498, 0.9995], ["Ga", 0.6697, 0.8377, 0.0029], ["Ga", 0.4998, 0.0031, 0.0003], ["Ga", 0.6693, 0.3329, 0.0001], ["Ga", 0.8332, 0.6622, 0.0009], ["Ga", 0.8356, 0.1692, 0.0033], ["N", 0.1697, 0.6679, 0.0105], ["N", 0.3324, 0.0023, 0.0131], ["N", 0.167, 0.164, 0.0138], ["N", 0.3341, 0.4997, 0.0133], ["N", 0.4983, 0.8344, 0.0139], ["N", 0.5029, 0.3348, 0.0139], ["N", 0.6662, 0.6658, 0.0136], ["N", 0.8348, 0.0023, 0.0159], ["N", 0.6663, 0.1666, 0.015], ["N", 0.8371, 0.4974, 0.0141], ["N", 0.9957, 0.831, 0.0151], ["N", 0.0042, 0.3356, 0.0148], ["Ga", 0.1676, 0.6668, 0.0552], ["Ga", 0.3331, 0.0007, 0.0563], ["Ga", 0.1668, 0.166, 0.0566], ["Ga", 0.3336, 0.5007, 0.0563], ["Ga", 0.4984, 0.833, 0.0567], ["Ga", 0.5004, 0.3335, 0.0566], ["Ga", 0.6667, 0.666, 0.0568], ["Ga", 0.8341, 0.0003, 0.0578], ["Ga", 0.6661, 0.1667, 0.0573], ["Ga", 0.8342, 0.4994, 0.0567], ["Ga", 0.9995, 0.8331, 0.0571], ["Ga", 0.0011, 0.3345, 0.0572], ["N", 0.0, 0.5, 0.0709], ["N", 0.1667, 0.8333, 0.0709], ["N", 0.0, 0.0, 0.0709], ["N", 0.1667, 0.3333, 0.0709], ["N", 0.3333, 0.6667, 0.0709], ["N", 0.3333, 0.1667, 0.0709], ["N", 0.5, 0.5, 0.0709], ["N", 0.6667, 0.8333, 0.0709], ["N", 0.5, 0.0, 0.0709], ["N", 0.6667, 0.3333, 0.0709], ["N", 0.8333, 0.6667, 0.0709], ["N", 0.8333, 0.1667, 0.0709], ["Ga", 0.0, 0.5, 0.1138], ["Ga", 0.1667, 0.8333, 0.1138], ["Ga", 0.0, 0.0, 0.1138], ["Ga", 0.1667, 0.3333, 0.1138], ["Ga", 0.3333, 0.6667, 0.1138], ["Ga", 0.3333, 0.1667, 0.1138], ["Ga", 0.5, 0.5, 0.1138], ["Ga", 0.6667, 0.8333, 0.1138], ["Ga", 0.5, 0.0, 0.1138], ["Ga", 0.6667, 0.3333, 0.1138], ["Ga", 0.8333, 0.6667, 0.1138], ["Ga", 0.8333, 0.1667, 0.1138], ["N", 0.1667, 0.6667, 0.1279], ["N", 0.3333, 1.0, 0.1279], ["N", 0.1667, 0.1667, 0.1279], ["N", 0.3333, 0.5, 0.1279], ["N", 0.5, 0.8333, 0.1279], ["N", 0.5, 0.3333, 0.1279], ["N", 0.6667, 0.6667, 0.1279], ["N", 0.8333, 1.0, 0.1279], ["N", 0.6667, 0.1667, 0.1279], ["N", 0.8333, 0.5, 0.1279], ["N", 0.0, 0.8333, 0.1279], ["N", 1.0, 0.3333, 0.1279], ["Ga", 0.1667, 0.6667, 0.1707], ["Ga", 0.3333, 1.0, 0.1707], ["Ga", 0.1667, 0.1667, 0.1707], ["Ga", 0.3333, 0.5, 0.1707], ["Ga", 0.5, 0.8333, 0.1707], ["Ga", 0.5, 0.3333, 0.1707], ["Ga", 0.6667, 0.6667, 0.1707], ["Ga", 0.8333, 1.0, 0.1707], ["Ga", 0.6667, 0.1667, 0.1707], ["Ga", 0.8333, 0.5, 0.1707], ["Ga", 0.0, 0.8333, 0.1707], ["Ga", 1.0, 0.3333, 0.1707], ["N", 0.0, 0.5, 0.1848], ["N", 0.1667, 0.8333, 0.1848], ["N", 0.0, 0.0, 0.1848], ["N", 0.1667, 0.3333, 0.1848], ["N", 0.3333, 0.6667, 0.1848], ["N", 0.3333, 0.1667, 0.1848], ["N", 0.5, 0.5, 0.1848], ["N", 0.6667, 0.8333, 0.1848], ["N", 0.5, 0.0, 0.1848], ["N", 0.6667, 0.3333, 0.1848], ["N", 0.8333, 0.6667, 0.1848], ["N", 0.8333, 0.1667, 0.1848], ["Ga", 0.0, 0.5, 0.2277], ["Ga", 0.1667, 0.8333, 0.2277], ["Ga", 0.0, 0.0, 0.2277], ["Ga", 0.1667, 0.3333, 0.2277], ["Ga", 0.3333, 0.6667, 0.2277], ["Ga", 0.3333, 0.1667, 0.2277], ["Ga", 0.5, 0.5, 0.2277], ["Ga", 0.6667, 0.8333, 0.2277], ["Ga", 0.5, 0.0, 0.2277], ["Ga", 0.6667, 0.3333, 0.2277], ["Ga", 0.8333, 0.6667, 0.2277], ["Ga", 0.8333, 0.1667, 0.2277], ["N", 0.1667, 0.6667, 0.2417], ["N", 0.3333, 1.0, 0.2417], ["N", 0.1667, 0.1667, 0.2417], ["N", 0.3333, 0.5, 0.2417], ["N", 0.5, 0.8333, 0.2417], ["N", 0.5, 0.3333, 0.2417], ["N", 0.6667, 0.6667, 0.2417], ["N", 0.8333, 1.0, 0.2417], ["N", 0.6667, 0.1667, 0.2417], ["N", 0.8333, 0.5, 0.2417], ["N", 0.0, 0.8333, 0.2417], ["N", 1.0, 0.3333, 0.2417], ["H", 0.3333, 1.0, 0.264], ["H", 0.1667, 0.1667, 0.264], ["H", 0.3333, 0.5, 0.264], ["H", 0.5, 0.8333, 0.264], ["H", 0.6667, 0.6667, 0.264], ["H", 0.6667, 0.1667, 0.264], ["H", 0.8333, 0.5, 0.264], ["H", 0.0, 0.8333, 0.264], ["H", 1.0, 0.3333, 0.264], ["O", 0.1673, 0.226, 0.7808], ["O", 0.9659, 0.9749, 0.9611], ["O", 0.1367, 0.8547, 0.9601], ["O", 0.2102, 0.7146, 0.8815], ["Zr", 0.325, 0.0009, 0.6793], ["Sr", 0.2693, 0.5437, 0.865], ["O", 0.3655, 0.2299, 0.8373], ["Sr", 0.9386, 0.1686, 0.8104], ["Zr", 0.3445, 0.0991, 0.8714], ["O", 0.8277, 0.8316, 0.7093], ["O", 0.6096, 0.8634, 0.9073], ["Zr", 0.0294, 0.6652, 0.6813], ["O", 0.6564, 0.8844, 0.7989], ["O", 0.6773, 0.3327, 0.9596], ["O", 0.4649, 0.3234, 0.7857], ["O", 0.8399, 0.1766, 0.657], ["O", 0.405, 0.0433, 0.7997], ["O", 0.1231, 0.8671, 0.7758], ["Zr", 0.6326, 0.6974, 0.81], ["O", 0.3249, 0.1485, 0.6542], ["Zr", 0.3064, 0.3451, 0.8136], ["O", 0.8672, 0.0959, 0.9124], ["O", 0.6886, 0.7448, 0.8564], ["Zr", 0.6657, 0.6834, 0.6803], ["O", 0.4362, 0.5509, 0.8233], ["O", 0.1478, 0.3415, 0.6541], ["O", 0.4613, 0.9648, 0.6553], ["O", 0.4629, 0.5402, 0.901], ["O", 0.5955, 0.4908, 0.7047], ["Zr", 0.6831, 0.0244, 0.9386], ["O", 0.6404, 0.353, 0.7439], ["Sr", 0.2762, 0.7939, 0.9309], ["O", 0.3731, 0.667, 0.9557], ["O", 0.8488, 0.6083, 0.8681], ["Sr", 0.8859, 0.7092, 0.7547], ["O", 0.7762, 0.3287, 0.8352], ["O", 0.0302, 0.1887, 0.7098], ["O", 0.472, 0.8771, 0.7426], ["O", 0.3611, 0.2108, 0.9585], ["O", 0.6398, 0.1431, 0.9103], ["Zr", 0.2126, 0.8476, 0.8097], ["Zr", 0.519, 0.9386, 0.7836], ["Zr", 0.8041, 0.3233, 0.758], ["O", 0.1641, 0.9897, 0.7077], ["O", 0.6245, 0.6279, 0.7675], ["Zr", 0.3368, 0.6755, 0.7243], ["O", 0.9861, 0.4593, 0.957], ["O", 0.6275, 0.4568, 0.8372], ["O", 0.84, 0.1727, 0.9631], ["O", 0.8208, 0.7047, 0.8082], ["O", 0.6709, 0.3409, 0.6557], ["O", 0.1725, 0.3643, 0.9063], ["Zr", 0.6466, 0.5511, 0.8781], ["O", 0.3254, 0.3185, 0.7313], ["O", 0.7953, 0.0696, 0.857], ["Zr", 0.5542, 0.6866, 0.9348], ["O", 0.6668, 0.1674, 0.7847], ["O", 0.4897, 0.6835, 0.7019], ["Zr", 0.9623, 0.8273, 0.9373], ["O", 0.0033, 0.0125, 0.6537], ["Zr", 0.998, 0.3251, 0.6816], ["Zr", 0.3246, 0.3596, 0.9305], ["O", 0.6581, 0.4093, 0.9069], ["Sr", 0.641, 0.0036, 0.6903], ["Zr", 0.0585, 0.7507, 0.8737], ["Sr", 0.2914, 0.0975, 0.7553], ["Zr", 0.6761, 0.3533, 0.6979], ["O", 0.6777, 0.8417, 0.6559], ["O", 0.8357, 0.6409, 0.9606], ["Zr", 0.9985, 0.2944, 0.9312], ["O", 0.3822, 0.2569, 0.9018], ["O", 0.5355, 0.1422, 0.8564], ["Zr", 0.8443, 0.5471, 0.8238], ["O", 0.5125, 0.0253, 0.9594], ["O", 0.8861, 0.5585, 0.7109], ["O", 0.7403, 0.7205, 0.9136], ["O", 0.3091, 0.5359, 0.7571], ["O", 0.4913, 0.5017, 0.9583], ["O", 0.0086, 0.5031, 0.657], ["O", 0.3476, 0.7837, 0.8014], ["Zr", 0.5533, 0.2446, 0.8165], ["O", 0.8083, 0.2773, 0.7121], ["Zr", 0.7958, 0.9084, 0.8848], ["Zr", 0.7502, 0.2118, 0.8725], ["O", 0.8965, 0.3649, 0.9024], ["Zr", 0.841, 0.4865, 0.932], ["Zr", 0.1563, 0.3446, 0.7457], ["O", 0.9724, 0.3036, 0.7656], ["Zr", 0.9989, 0.0006, 0.6947], ["O", 0.1602, 0.3154, 0.9602], ["O", 0.9832, 0.9023, 0.8933], ["O", 0.0544, 0.6707, 0.831], ["O", 0.5231, 0.5394, 0.652], ["O", 0.4929, 0.1479, 0.7021], ["O", 0.155, 0.4711, 0.7099], ["Sr", 0.3459, 0.3543, 0.6796], ["O", 0.2217, 0.755, 0.7027], ["O", 0.843, 0.6755, 0.6584], ["O", 0.8603, 0.4946, 0.7815], ["O", 0.153, 0.8366, 0.6539], ["Zr", 0.5211, 0.4457, 0.748], ["O", 0.6654, 0.8532, 0.9627], ["O", 0.3614, 0.0196, 0.9089], ["Zr", 0.5062, 0.201, 0.9313], ["O", 0.1912, 0.9349, 0.8497], ["O", 0.0001, 0.6754, 0.9164], ["O", 0.1504, 0.3321, 0.8355]]}, "definitions": "The barrier for holes is the channel's valence edge less the insulator's, and that for electrons is the insulator's conduction edge less the channel's. By our own rule, the glass's valence edge passes over one filled level for every 20 anions, which in oxides usually puts it 0.2 to 0.7 eV under the highest, and with nitrogen can put it further. Its conduction edge passes over up to as many empty levels that are spread over fewer than ten atoms.", "run_times": ["r²SCAN and HSE06 on the channel's crystal (4 atoms): 11 s on 16 vCPUs (Intel Xeon).", "melt, quench and vibrations of the glass with PET-MAD, 6 runs (98 atoms): 1,783 to 4,442 s each on 4 vCPUs (AMD EPYC).", "r²SCAN relaxation of the glass in the DFT code, 6 runs (98 atoms): 86 to 854 s each on 16 vCPUs (AMD EPYC).", "levels of the glass in the DFT code, once with HSE06 and twice with dielectric-dependent PBE0, 6 runs (98 atoms): 192 to 297 s each on 16 vCPUs (AMD EPYC, Intel Xeon).", "melt and quench of the insulator on the channel with PET-MAD, 10 runs (275 atoms): 1,484 to 3,300 s each on 16 vCPUs (AMD EPYC).", "r²SCAN relaxation of the stack in the DFT code, 10 runs (365 atoms): 308 to 702 s each on 16 vCPUs (AMD EPYC, Intel Xeon)."]}